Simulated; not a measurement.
{"formula": "TlAl(BO3)2", "space_group": "R-3", "property": "refractive index and optical absorption", "method": {"name": "r²SCAN by independent particles, moved to HSE06's gap, without excitons, local fields, phonons or spin–orbit coupling", "program": "dft", "known_error": "In our tests on 54 crystals with direct gaps over 1.2 eV, it missed the refractive index measured below the gap by 3% on average, while Abbe numbers were about a quarter too high, and absorption near the edge was often only half the measured."}, "notes": ["If p, d or f levels of Tl form a band edge, spin–orbit coupling mixes them, which can shrink the spread between polarisations.", "The remaining notes are on the crystal's structure and ground state.", "The gap in r²SCAN is typically 20 to 30% too narrow, by our tests."], "structure": {"cell": {"a": 4.713, "c": 14.923}, "sites": [["Tl", "3a", 0, 0, 0], ["Al", "3b", 0, 0, 0.5], ["B", "6c", 0, 0, 0.24], ["O", "18f", 0.0228, 0.3986, 0.9082]], "relaxed_in": "r²SCAN", "starting_structure": "a calculated one from the Alexandria database"}, "values": {"refractive_index_at_long_wavelengths": 1.9, "electronic_permittivity": 3.6, "refractive_index_at_589_nm": 1.94, "refractive_index_at_589_nm_by_polarisation": {"across c": 1.97, "along c": 1.87}, "birefringence_at_long_wavelengths": 0.089, "birefringence_at_589_nm": 0.099, "abbe_number": 32, "onset_of_direct_absorption_at_1_per_μm_eV": 4.29, "onset_above_band_gap_eV": 0.27, "onset_of_direct_absorption_at_10_per_μm_eV": 4.92, "direct_absorption_at_589_nm_per_μm": 0, "efficiency_of_an_ideal_solar_cell_0.5_μm_thick_by_direct_absorption_percent": 0.0}, "ground_state": {"method": "r²SCAN", "program": "dft", "energy_above_hull_meV_per_atom": 0, "magnetic_order": "none"}, "notes_on_the_results": {"notes": ["Every transition is moved up by 1.14 eV, which makes the least direct gap 4.29 eV, as in HSE06. The band gap in HSE06 is 4.01 eV, and without phonons nothing is absorbed between the two.", "The transition across r²SCAN's least direct gap, at Γ, is allowed: its Kane energy 2|p|²/m is 1.74 eV, as a mean over polarisations (2.6 across c and 0.00 along c). That is summed over the 2 transitions within about 0.03 eV of the lowest.", "Some polarisation reaches 1 per μm at 4.29 eV, and at 4.71 eV all of them do, a spread of 0.42 eV. By axis, it is first reached at 4.29 eV across c and 4.71 eV along c.", "Up to 11 eV, the mean ε₂, smoothed by 0.1 eV, has peaks of 2.7 at 5.6 eV, 3.1 at 6.3 eV and 3.8 at 10.7 eV.", "The onsets share the error of HSE06's gap. In our tests on crystals other than halides to which it gave 4 to 6 eV, HSE06 missed 14 measured band gaps by 0.4 eV on average, nearly always too narrow, and 28 edges of absorption by as much, either way."]}, "run_times": {"this_property": ["HSE06 single point with band energies (10 atoms, 100 k-points, bands at 2 k-points): 13 s on 16 vCPUs (Intel Xeon).", "r²SCAN single point with independent-particle optics (10 atoms, 196 k-points, 54 bands, k·p interpolation between the k-points): 16 s on 4 vCPUs (Intel Xeon).", "r²SCAN single point with independent-particle optics (10 atoms, 196 k-points, 1 k-point for the optics, 15 empty bands): 6 s on 4 vCPUs (Intel Xeon).", "Together these used 4.9 vCPU-minutes."]}}